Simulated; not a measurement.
{"formula": "Ti3GeO8", "space_group": "C222", "property": "band gap", "method": {"name": "HSE06, without phonons or spin–orbit coupling, but for the values that name the coupling", "program": "dft", "known_error": "In our tests on 25 oxides of early transition metals to which it gave 2 to 4 eV, HSE06 missed the measured gap, mostly an edge of absorption, by 0.4 eV on average, and was usually too wide."}, "notes": ["Coordinates of k are in the reciprocal axes of the conventional cell."], "values": {"band_gap_eV": 3.96, "gap_type": "direct", "valence_top_at": "Γ", "conduction_bottom_at": "Γ", "least_direct_gap_eV": 3.96, "band_gap_with_spin_orbit_eV": 3.96}, "structure": {"cell": {"a": 5.296, "b": 9.565, "c": 5.296}, "sites": [["Ti", "2a", 0, 0, 0], ["Ti", "4k", 0.25, 0.25, 0.7498], ["Ge", "2c", 0.5, 0, 0.5], ["O", "4g", 0, 0.2047, 0], ["O", "4h", 0, 0.301, 0.5], ["O", "8l", 0.2472, 0.4593, 0.7455]], "relaxed_in": "r²SCAN", "starting_structure": "a calculated one from the Alexandria database"}, "ground_state": {"method": "r²SCAN", "program": "dft", "energy_above_hull_meV_per_atom": 30, "band_gap_eV": 2.78, "magnetic_order": "none"}, "notes_on_the_results": {"notes": ["The valence bands are as high at a point near k = (0.13, 1, 0), to within 0.01 eV.", "Spin–orbit coupling doesn't change the gap in r²SCAN on this structure, and so is taken not to change HSE06's."]}, "run_times": {"this_property": ["HSE06 single point with band energies (12 atoms, 90 k-points, bands at 4 k-points): 57 s on 16 vCPUs (AMD EPYC).", "r²SCAN+SOC single point with band energies (12 atoms, 72 k-points, with a search for the band edges): 85 s on 16 vCPUs (Intel Xeon).", "Together these used 38 vCPU-minutes.", "Of these, the runs added for a study of the band edges with spin–orbit coupling used 23 vCPU-minutes."]}}